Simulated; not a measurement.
{"formula": "Bi3RuO7", "space_group": "C222_1", "property": "surface energy and band edges", "of": {"face": "(1 1 0)", "terminations": ["half a plane of O, with 2 O at 0.29 Å beneath it as cut", "half a plane of O, with O at 0.12 Å and O at 1.49 Å beneath it as cut"]}, "method": {"name": "r²SCAN on a slab", "program": "dft"}, "notes": ["The cut leaves half of one plane on each side, and a face that ends in a whole plane can have very different values.", "The cut breaks 13.1 Bi–O (2.26 to 2.55 Å) and 1.0 Ru–O (2.02 Å) bonds per nm², besides 2.0 Bi–O (2.70 Å) contacts, for the two new faces together.", "The slab's two sides differ, so its energy and stress are their means, and any pair of numbers is in the order of the terminations.", "The slab is bare and stoichiometric. A learned potential (PET-OMat) chose its cut and starting positions, from which r²SCAN relaxed it, with its middle held.", "The values leave out spin–orbit coupling.", "The remaining notes are on the crystal's structure and ground state.", "The magnetic orders were compared without spin–orbit coupling, which is strong on Ru, and can change which is lowest.", "r²SCAN can choose the wrong magnetic order, or give one to a crystal that really has none."], "caution": "Some of these results are doubtful; see the notes after them.", "structure": {"cell": {"a": 7.784, "b": 10.733, "c": 7.5}, "sites": [["Bi", "4a", 0.0438, 0, 0], ["Bi", "8c", 0.2354, 0.2629, 0.7585], ["Ru", "4a", 0.5012, 0, 0], ["O", "4b", 0, 0.1358, 0.25], ["O", "4b", 0, 0.5527, 0.25], ["O", "4b", 0, 0.862, 0.25], ["O", "8c", 0.1684, 0.3715, 0.0389], ["O", "8c", 0.1983, 0.3816, 0.4671]], "relaxed_in": "r²SCAN", "starting_structure": "a calculated one from the Alexandria database", "slab": {"atoms": 88, "thickness_A": 12.6, "surface_cell": {"a": 7.5, "b": 13.26, "gamma": 90.0}}}, "values": {"mean_surface_energy_J_per_m2": null, "ionisation_energy_eV": null, "electron_affinity_eV": null}, "ground_state": {"method": "r²SCAN", "program": "dft", "energy_above_hull_meV_per_atom": 14, "magnetic_order": "antiferromagnetic"}, "notes_on_the_results": {"notes": ["More than 3.5 Å below the face, neighbouring atoms move 0.5 Å against each other as the slab relaxes, so it may no longer be a piece of this crystal. So its figures are unreliable, and none is given as a value.", "The remaining notes are on the crystal's structure and ground state.", "The ground state's band edges weren't searched for again with spin–orbit coupling, so its gap with that may be too wide.", "Without a U, the gap in r²SCAN of a compound with moments on an open d shell can be several times too narrow."], "on_the_method": {"known_error": "None applies, since it gives no value."}}, "run_times": {"this_property": ["The learned potential PET-OMat, first guess at the structure, which DFT may not use (44 atoms): 11 s on 4 vCPUs (AMD EPYC).", "The learned potential PET-OMat, screening and relaxations of candidate slabs, 6 runs: from 10 s (at most 96 atoms) to 10 min (at most 200 atoms, 8 faces) on 16 vCPUs, summing to 25 min.", "r²SCAN single point, 14 runs (spin-polarised): from 47 s (44 atoms, 60 k-points) to 13 min (132 atoms, 12 k-points, cell with vacuum) on 16 vCPUs (AMD EPYC), summing to 60 min.", "r²SCAN single point, 8 runs (spin-polarised, cell with vacuum): from 8.5 min (220 atoms, 9 k-points) to 95 min (220 atoms, 25 k-points) on 32 vCPUs, summing to 4.2 h.", "r²SCAN relaxation in a fixed cell, 8 runs (spin-polarised, cell with vacuum): from 4.0 min (88 atoms, 6 k-points, 8 steps) to 17 min (132 atoms, 6 k-points, 17 steps) on 16 vCPUs (AMD EPYC), summing to 73 min.", "r²SCAN relaxation in a fixed cell, 2 runs (spin-polarised, cell with vacuum): 9.2 min (132 atoms, 15 k-points, 6 steps) and 20 min (220 atoms, 6 k-points, 12 steps) on 32 vCPUs (AMD EPYC).", "r²SCAN single point with band energies, 3 runs (spin-polarised): from 21 s (44 atoms, 18 k-points, bands at 1 k-point) to 11 min (132 atoms, 12 k-points, bands at 17 k-points, cell with vacuum) on 16 vCPUs (AMD EPYC), summing to 12 min.", "r²SCAN single point with band energies, 2 runs (spin-polarised, cell with vacuum): 17 min (220 atoms, 9 k-points, bands at 14 k-points) and 35 min (132 atoms, 40 k-points, bands at 17 k-points) on 32 vCPUs.", "HSE06 single point with band energies (44 atoms, 18 k-points, bands at 6 k-points, spin-polarised): 3.2 min on 32 vCPUs (AMD EPYC).", "HSE06 single point, unfinished (88 atoms, 6 k-points, spin-polarised, cell with vacuum): 5.0 h on 32 vCPUs (AMD EPYC).", "Together these used 385 vCPU-hours.", "These runs were for 6 cuts of its faces together."]}}